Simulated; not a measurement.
{"formula": "EuSe", "space_group": "Fm-3m", "property": "the optical frequencies, with the atoms that move in each", "method": {"name": "lattice dynamics at Γ, starting from the crystal as relaxed in r²SCAN+D4", "program": "our DFT code", "run_in": "r²SCAN+D4", "as_run": ["Our DFT code calculated the vibrations at Γ from displacements in r²SCAN+D4, for the relaxed crystal, in its magnetic order."], "in_general": "The harmonic frequencies at the zone centre of the primitive cell are calculated in the ground state's own method and magnetic order, for a metal or an insulator. They leave out the longitudinal shift, anharmonicity and the rest of the zone, so they can't show that a crystal is stable. Against 15 or more crystals' measurements, r²SCAN's and HSE06's highest frequency was typically 2 or 3% off, more if soft. Our DFT code gives the force constants, or VASP the forces on displaced atoms, from which our own scripts take them. The scripts impose the crystal's symmetry and the acoustic sum rule, and find the modes.", "caveats": ["The ground state's runs didn't search the filling of the open d or f shell, so a state of lower energy, perhaps with a gap, may have been missed."]}, "notes": ["Our DFT code calculated the vibrations at Γ from displacements in r²SCAN+D4, for the relaxed crystal, in its magnetic order."], "structure": {"cell": {"a": 6.098}, "sites": [["Eu", "4a", 0, 0, 0], ["Se", "4b", 0.5, 0.5, 0.5]], "relaxed_in": "r²SCAN+D4", "starting_structure": "a measured one from the Crystallography Open Database"}, "values": {"lowest_optical_vibration_at_Γ_in_cm⁻¹": 137, "highest_vibration_at_Γ_without_the_longitudinal_shift_in_cm⁻¹": 137}, "notes_on_the_results": {"notes": ["Optical vibrations at Γ in cm⁻¹: 137 (×3). Its kinetic energy is 66% Se and 34% Eu.", "Each element's frequency in cm⁻¹, if one of its atoms moved in every primitive cell, all in step, with the other atoms held, as a root mean square over sites and directions: Eu 80 and Se 111. The root mean square of all the frequencies at Γ, with the three acoustic ones as zero, is 97 cm⁻¹."]}, "run_times": {"this_calculation": ["Our DFT code, r²SCAN+D4 finite-difference Γ-point phonons with their ground state (2 atoms, 15×15×15 k-mesh, spin-polarised): 63 s on 16 vCPUs (Intel Xeon)."]}}